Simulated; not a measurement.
{"material": "Hf0.5Zr0.5O2 with C on 6.25% of the cation sites, stress-free", "series": ["Hf0.5Zr0.5O2 with 2 X on cation sites, in a cell of 32 formula units, stress-free: the element X changes", "Hf0.5Zr0.5O2 with n C on cation sites, in a cell of 32 formula units, stress-free: the number n changes", "Fluorite oxides with 2 C on cation sites, in a cell of 32 formula units, stress-free: the host changes"], "method": "Plane-wave PAW DFT in our DFT code, with static nuclei, in a neutral periodic cell of 32 formula units, Hf15Zr15C2O64. Structures were searched with the learned potential PET-MAD, which also proposed the steps, and relaxed on r²SCAN+rVV10's forces at the k-point (¼, ¼, ¼). Values in r²SCAN, PBEsol and LDA are each relaxed again in that functional, on its own lattice, and HSE06's are single points on the r²SCAN+rVV10 structures. Energies, gaps and charges are taken on four k-points that include Γ, after a search for lower electronic states, which also tries spin in the main method, and in the others if the gap is narrow. A gap is between the last filled and the first empty level there, a defect's included. The smooth cutoff is centred at 570 eV, or 510 eV in HSE06. The cell's edges are free and its angles held. The polar phase's long axis is a, its polar and spacer layers alternate along b, and its polar axis is c. Space groups are those of the pure oxides. The starting state was tested for a plateau by relaxing its atoms further, towards 0.001 eV/Å, and then its cell if they moved, and any fall of over 0.5 meV per formula unit was kept. The reversed states and any minimum on a route weren't tested so. The cations are in one fixed quasi-random arrangement. Coordinations are Hoppe's effective ones, with their weighted bond lengths. The dopants' and vacancies' sites aren't searched again in the reversed state, so it can differ in energy. Uniform reversal is a climbing elastic band on which the rows of anions along c are held in step, as is the ions' net shift along a and b. The atoms are otherwise free. A barrier is its top over the starting state. That top wasn't tested for a second unstable direction, so a lower way may lie beside it. The polarisation is half the charge that a reversal moves along c, by Berry phases. Those phases, and the images' and the reversed state's energies, are at (¼, ¼, ¼). The steepest slope is the field along c at which the band's own path would run downhill throughout. Nothing is relaxed in a field, so it only estimates the intrinsic coercive field. Real films switch by nuclei and moving walls, at lower fields. The free path holds no atoms, and its barrier depends on the cell's size. It was searched with PET-MAD, on which its way between the saddles rests. The other methods have only the saddle that is highest in the main one.", "known_errors": ["The checks against measurements give mean differences, for r²SCAN+rVV10 unless another method is named. Our marks were set beforehand. A value's is in brackets, and changes between compositions or stresses have to be within 50% of their size, with 80% going the right way.", "The polarisation by the tetragonal route, against spontaneous ones inferred from Y-doped HfO2 films: 12% off on 3 values (mark 20%). This met our marks.", "That polarisation, against √3 times the remanent one of (111) HfO2 films with Ce, Y or Zr: 2.1 times as large on 5 values (mark 20%); the changes are 46% off; 2 of 2 go the right way. This missed our marks. A remanent value counts only the part of a film that is polar and switches.", "The steepest slope of a uniform reversal's energy against its polarisation, on the route where it's least, against the coercive fields along c of (111) HfO2 films with Ce, Y or Zr: 7.7 times as large on 5 values (mark 50%). This missed our marks. Films switch by nuclei and moving walls.", "Barriers have no measured values. Other dopants weren't checked, nor the effects of vacancies or strain.", "VASP's r²SCAN+rVV10 differs by 4% on 22 barriers (of 74 meV per formula unit on average).", "In undoped crystals, on 24 barriers (of 106 meV per formula unit on average), the differences from the RPA are 5% for r²SCAN+rVV10, 7% for r²SCAN, 5% for PBEsol, 9% for LDA and 12% for HSE06.", "The free path is searched twice, the second time harder, and the lower sound one is kept. ", "Our DFT code warns that the Berry phases' mesh is coarse, but 2×2×4 k-points changed 15 polarisations by 0.3% at most.", "Another quasi-random arrangement of the dopants changed 48 uniform barriers by 11% on average, and 37 meV per formula unit at most."], "doubts": ["Some of these results are doubtful; see the notes after them."], "uniform_reversal": {"by the tetragonal structure": {"motion": "The threefold oxygens go back through their fluorite sites, and the same layers end polar.", "polarisation_uC_per_cm2": {"PBEsol": 50.7}, "no_field": "In r²SCAN+rVV10, r²SCAN, PBEsol and LDA the band takes another way, or is too irregular for one."}, "with the layers changing roles": {"motion": "The spacer layers turn polar as the polar ones turn into spacers. Halfway is the Pbcn structure, or the tetragonal one where the antipolar shift vanishes.", "no_band_to_a_reversed_state": "In r²SCAN+rVV10 the reversed state relaxed to another variant of the polar phase. It ended 0.24 Å rms from the pure polar phase, with 2 atoms over 0.7 Å from its sites, and 9% of the way to another variant of it."}, "across the cation planes": {"motion": "The threefold oxygens go on through a plane of cations, by the Pbcm structure. That moves charge the opposite way to the other two routes.", "polarisation_uC_per_cm2": {"PBEsol": 71.4}, "steepest_slope_as_a_field_there_and_back_MV_per_cm": {"PBEsol": [30.1, 49.1]}}}, "easiest_uniform_route": {"PBEsol": "by the tetragonal structure"}, "lowest_free_path_found": {"search": "PET-MAD relaxed 8 paths, towards 2 reversed states. The one that was kept, by its r²SCAN+rVV10 top, began as the route across the cation planes, taken by single rows of oxygen. It has 8 high summits in PET-MAD, of which r²SCAN+rVV10 refined 1."}, "notes_on_the_results": {"doubts": ["On the free path HSE06 has only a point at the r²SCAN+rVV10 top, and is much lower there. Its own top may lie elsewhere on that path and be higher."]}, "run_times": ["tighter r²SCAN+rVV10 relaxations of the phases in our DFT code, 13 runs (96 atoms): 63 to 219 s each on 8 vCPUs (AMD EPYC, Intel Xeon).", "one route's r²SCAN+rVV10 relaxations and elastic bands in our DFT code, with starts and steps from PET-MAD, 4 runs (96 atoms): 843 to 4,926 s each on 8 vCPUs (AMD EPYC, Intel Xeon).", "a search for paths with PET-MAD, and its r²SCAN+rVV10 saddles in our DFT code, 2 runs (96 atoms): 1,064 to 2,016 s each on 16 vCPUs (AMD EPYC, Intel Xeon).", "r²SCAN+rVV10 single points in our DFT code, with a search for lower electronic states and Bader charges (96 atoms): 1,421 s on 16 vCPUs (Intel Xeon).", "the phases, bands and saddle relaxed again in r²SCAN, in our DFT code, with steps from PET-MAD (96 atoms): 3,071 s on 8 vCPUs (Intel Xeon).", "tighter r²SCAN relaxations of the phases in our DFT code (96 atoms): 1,006 s on 8 vCPUs (Intel Xeon).", "r²SCAN single points in our DFT code, with a search for lower electronic states (96 atoms): 1,358 s on 8 vCPUs (Intel Xeon).", "the phases, bands and saddle relaxed again in PBEsol, in our DFT code, with steps from PET-MAD (96 atoms): 6,537 s on 8 vCPUs (Intel Xeon).", "tighter PBEsol relaxations of the phases in our DFT code (96 atoms): 200 s on 8 vCPUs (AMD EPYC).", "PBEsol single points in our DFT code, with a search for lower electronic states (96 atoms): 354 s on 8 vCPUs (Intel Xeon).", "the phases, bands and saddle relaxed again in LDA, in our DFT code, with steps from PET-MAD (96 atoms): 1,733 s on 8 vCPUs (AMD EPYC).", "tighter LDA relaxations of the phases in our DFT code (96 atoms): 272 s on 8 vCPUs (AMD EPYC).", "LDA single points in our DFT code, with a search for lower electronic states (96 atoms): 402 s on 8 vCPUs (AMD EPYC).", "HSE06 single points in our DFT code, with a search for lower electronic states (96 atoms): 67 s on one H100.", "r²SCAN+rVV10 single points in our DFT code, with a search for lower electronic states and Berry phases (96 atoms): 1,691 s on 16 vCPUs (Intel Xeon).", "r²SCAN single points in our DFT code, with a search for lower electronic states and Berry phases (96 atoms): 2,784 s on 8 vCPUs (Intel Xeon).", "PBEsol single points in our DFT code, with a search for lower electronic states and Berry phases (96 atoms): 474 s on 8 vCPUs (AMD EPYC).", "LDA single points in our DFT code, with a search for lower electronic states and Berry phases (96 atoms): 813 s on 8 vCPUs (Intel Xeon).", "r²SCAN+rVV10 single points in our DFT code, with a search for lower electronic states, 2 runs (96 atoms): 161 to 284 s each on 16 vCPUs (Intel Xeon, Intel Xeon 6975P-C)."]}